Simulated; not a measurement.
{"formula": "Zr2Be2Zn", "space_group": "Cmmm", "property": "plasma frequency and Fermi velocity", "method": {"name": "r²SCAN", "program": "The DFT code and BoltzTraP2 26.3.1", "known_error": "In our tests on 28 metals, its plasma frequencies missed the measured ones by 13% in the median and were mostly too high, most of all in the magnets Fe and FeSn, at 1.7 and 2.6 times the measured."}, "notes": ["BoltzTraP2 interpolated the bands from 432 irreducible k-points. The sums over the Fermi surface are at 300 K, without spin–orbit coupling. The plasma frequency is Drude's, unscreened. All electrons are taken to have one mean free path λ, which isn't calculated. Correlations that make electrons heavier are left out."], "structure": {"cell": {"a": 3.774, "b": 12.43, "c": 3.297}, "sites": [["Zr", "4i", 0, 0.1298, 0], ["Be", "4j", 0, 0.296, 0.5], ["Zn", "2c", 0.5, 0, 0.5]], "relaxed_in": "r²SCAN", "starting_structure": "a calculated one from the Alexandria database"}, "values": {"plasma_frequency_eV": 3.83, "rms_fermi_velocity_1e5_m_per_s": 4.22, "resistivity_times_mean_free_path_1e-16_ohm_m2": 14.5, "lowest_plasma_frequency_eV": 3.67, "highest_plasma_frequency_eV": 4.02, "resistivity_times_mean_free_path_along_best_axis_1e-16_ohm_m2": 13.8, "resistivity_times_mean_free_path_along_worst_axis_1e-16_ohm_m2": 15.2}, "ground_state": {"method": "r²SCAN", "program": "dft", "energy_above_hull_meV_per_atom": 0, "magnetic_order": "none"}, "notes_on_the_results": {"notes": ["The plasma frequency is 4.02 eV along b, 3.80 along c and 3.67 along a, with a root mean square of 3.83. On their own k-mesh, these sums have 0.49 states per eV and atom at the Fermi level.", "The resistivity times λ is 13.8 × 10⁻¹⁶ Ω m² along b, 14.6 along a and 15.2 along c, with a harmonic mean of 14.5."]}, "run_times": {"this_property": ["r²SCAN single point with band energies, 3 runs (5 atoms, 576 k-points): from 14 s (bands at 170 k-points) to 22 s (bands at 320 k-points) on 4 vCPUs (Intel Xeon), summing to 53 s.", "BoltzTraP2, band interpolation and Boltzmann transport, 2 runs (5 atoms, 4 bands): 6 s (170 irreducible k-points) and 8 s (432 irreducible k-points) on 4 vCPUs (AMD EPYC).", "Together these used 4.5 vCPU-minutes."]}}